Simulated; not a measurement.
{"formula": "TiRh3", "space_group": "Pm-3m", "property": "the elastic constants, and the bulk, shear and Young's moduli, in a hybrid", "method": {"name": "small strains in a hybrid, starting from the crystal as relaxed in r²SCAN0", "program": "dft", "run_in": "r²SCAN0", "as_run": ["The DFT code strained the relaxed crystal in r²SCAN0. Its stresses are corrected for a coarse k-mesh by runs of r²SCAN. r²SCAN has next to no gap there, so that correction is rough. With unscreened exchange a metal's shear constants may be further off."], "in_general": "The crystal is strained slightly along each independent direction, in the hybrid that relaxed it and its own magnetic order. Each cell's atoms are relaxed on a coarse k-mesh, and r²SCAN's change of stress on a fine one corrects for that, except in a magnetic or correlated insulator, or where a strain nearly closes r²SCAN's gap. The moduli are Hill's means at 0 K. The DFT code relaxes the crystal and each strained cell's atoms, and gives the stresses. Our own scripts combine them and fit the constants.", "caveats": ["Those differ slightly, which adds to the error of any difference between the runs, and can by itself fail a check."]}, "caution": "Some of these results are doubtful; see the notes after them.", "values": {"bulk_modulus_in_GPa": 280, "shear_modulus_in_GPa": 167, "Young's_modulus_in_GPa": 418}, "structure": {"cell": {"a": 3.788}, "sites": [["Ti", "1a", 0, 0, 0], ["Rh", "3c", 0, 0.5, 0.5]], "relaxed_in": "r²SCAN0", "starting_structure": "a measured one from the Crystallography Open Database"}, "notes_on_the_results": {"notes": ["The DFT code strained the relaxed crystal in r²SCAN0. Its stresses are corrected for a coarse k-mesh by runs of r²SCAN. r²SCAN has next to no gap there, so that correction is rough. With unscreened exchange a metal's shear constants may be further off.", "Elastic constants in GPa (atoms relaxed under strains of about 2%): C₁₁ = 439, C₁₂ = 200, C₄₄ = 210.", "A polycrystal, by Hill's mean: bulk modulus 280 GPa, shear modulus 167 GPa, Young's modulus 418 GPa, Poisson's ratio 0.25.", "With 686 k-points on the coarse mesh in place of 500, the bulk and shear moduli are 280 and 164 GPa, and single strains' stiffnesses move by up to 3%.", "Held at the hybrid's lattice and not its own, and with its atoms relaxed, r²SCAN gives a bulk modulus of 285 GPa and a shear modulus of 150 GPa."], "on_the_method": {"caveats": ["With 686 k-points on the coarse mesh in place of 500, the bulk and shear moduli are 280 and 164 GPa, and single strains' stiffnesses move by up to 3%."]}}, "run_times": {"this_calculation": ["r²SCAN relaxation in a fixed cell for the elastic constants, 3 runs (4 atoms, 20×20×20 k-mesh, 1 step): 4 to 36 s each on 16 vCPUs, summing to 54 s.", "r²SCAN0 relaxation in a fixed cell for the elastic constants, 2 runs (4 atoms, 500 k-points, 1 step): 56 to 91 s each on 16 vCPUs (AMD EPYC).", "r²SCAN single point for the elastic constants, 4 runs (4 atoms): from 5 s (500 k-points) to 7 s (686 k-points) on 4 vCPUs (Intel Xeon), summing to 24 s.", "r²SCAN single point for the elastic constants, 2 runs (4 atoms, 20×20×20 k-mesh): 9 to 13 s each on 16 vCPUs (AMD EPYC).", "r²SCAN0 single point for the elastic constants, 2 runs (4 atoms, 686 k-points): 47 s to 2.2 min each on 16 vCPUs (AMD EPYC).", "Together these used 1.8 vCPU-hours."]}}